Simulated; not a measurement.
{"material": "amorphous Si₆₇Al₃₃ oxide", "family": "silicate glasses and oxynitrides", "design": {"base": "Si", "second": "Al", "second_percent": 33, "third": null, "third_percent": 0, "fourth": null, "fourth_percent": 0, "nitrogen": 0}, "nominal_atomic_percent": {"Al": 11.64, "O": 64.73, "Si": 23.63}, "method": "One cell of this glass, which learned potentials quenched from the melt and DFT then relaxed. One cell's values scatter about the glass's. Springs kept the hot anions from pairing. So fast a quench leaves more disorder than a real glass has, and the composition may really crystallise or unmix. VASP then calculated the cells in r²SCAN+rVV10 at one k-point, without spin. A cell counts as relaxed if no force is over 0.15 eV/Å. A learned potential proposes how the ions follow a strain or a field, and directions in which it slides are pinned. That can leave one cell's modulus a fifth too high. The moduli are Voigt's averages, an upper bound. Neighbours are counted within 1.32 times the cation's usual distance to its three nearest anions, and their means are over the cations. The mean bond length averages each kind of bond's median. The formation energy is from the elements' crystals and molecules, whose runs had their own cutoff and k-meshes, with no correction. The electrons' responses are plain r²SCAN's. The spectrum is of independent electrons on a finer mesh, with the empty bands raised by HSE06's shift. Tauc's line is fitted where α is 30,000 to 200,000 per cm, and no gap is given where it ends well below the cells' lowest transitions. The index is at 633 nm, from ε∞ in a finite field, with that spectrum's dispersion.", "check_against_measurements": {"summary": "Against measurements on dense films and bulk glasses of oxides and oxynitrides, this method's mean error, and its root-mean-square error in a change, were: density 1% low and 5% (45 cases); Young's modulus 18% low and 21% (29 cases); index 1% high and 3% (34 cases); dielectric constant κ 3% low and 37% (76 cases); Tauc gap 13% low and 23% (31 cases, and 1 with no value). Over amorphous materials of all sorts, they were 1% high and 2% for 50 bond lengths, and 1% high and 13% for 53 coordination numbers. No formation energy or thermal conductivity was compared.", "properties": {"density": {"bar": "met", "least_change_taken_as_resolved": "12%"}, "Young's modulus": {"bar": "missed, with an error in a change of 21% (23% among films), against a bar of 11% and 64% for predicting no change", "least_change_taken_as_resolved": "26%"}, "refractive index": {"bar": "missed, with an error in a change of 4.1% among films, against a bar of 3.5% and 19% for predicting no change", "least_change_taken_as_resolved": "7%"}, "dielectric constant κ": {"bar": "missed, with an error in a change of 37% (45% among films), against a bar of 15% and 90% for predicting no change", "least_change_taken_as_resolved": "45%"}, "Tauc gap": {"bar": "missed, with an error in a change of 23%, against a bar of 9% and 39% for predicting no change", "least_change_taken_as_resolved": "26%"}, "mean bond length": {"bar": "missed, with an error in a change of 2.7% among films, against a bar of 2% and 22% for predicting no change", "least_change_taken_as_resolved": "4%"}, "mean coordination number": {"bar": "missed, with an error in a change of 13% (15% among films), against a bar of 10% and 69% for predicting no change", "least_change_taken_as_resolved": "17%"}}}, "atoms_in_the_cell": {"Al": 12, "O": 66, "Si": 24}, "density_g_per_cm3": 2.465, "youngs_modulus_gpa": 88.495, "mean_coordination": 4.056, "mean_bond_length_angstrom": 1.669, "formation_energy_ev_per_atom": -2.981, "static_dielectric_constant": 5.073, "refractive_index": 1.529, "tauc_gap_ev": 6.367, "bulk_modulus_gpa": 60.482, "shear_modulus_gpa": 35.225, "electronic_dielectric_constant": 2.309, "hse06_gap_between_levels_at_gamma_ev": 5.748, "failures": [], "structure_from_the_learned_potential": {"cubic_cell_side_angstrom": 11.155, "positions_angstrom": {"Al": [[1.249, 4.124, 7.0], [8.494, 3.841, 2.789], [9.695, 8.464, 6.333], [10.339, 6.552, 8.932], [2.923, 2.221, 8.804], [4.571, 8.274, 3.15], [8.354, 2.731, 0.244], [8.768, 8.478, 10.584], [6.874, 1.485, 3.109], [11.077, 2.349, 9.525], [0.846, 9.192, 7.518], [1.039, 10.952, 10.072]], "O": [[2.942, 0.687, 4.88], [9.943, 9.745, 10.722], [0.384, 5.866, 3.362], [7.878, 10.855, 9.682], [11.071, 3.312, 7.912], [0.713, 5.857, 9.402], [10.684, 7.856, 7.688], [7.787, 2.492, 1.991], [5.793, 5.406, 5.27], [7.776, 8.893, 0.785], [7.981, 8.018, 9.108], [9.246, 2.986, 9.514], [7.382, 1.93, 4.72], [10.126, 7.381, 4.825], [5.308, 7.563, 0.02], [1.022, 0.706, 6.666], [9.686, 1.166, 5.7], [7.31, 5.964, 0.143], [10.77, 9.882, 6.17], [2.578, 4.063, 8.373], [8.609, 3.232, 6.795], [3.438, 1.421, 7.401], [9.409, 3.5, 4.235], [5.496, 10.127, 10.863], [7.461, 11.114, 2.524], [2.749, 6.044, 2.163], [3.669, 8.849, 1.506], [1.654, 1.46, 9.648], [1.116, 8.024, 1.743], [1.244, 9.655, 9.055], [2.071, 9.938, 3.106], [5.591, 0.917, 9.349], [2.566, 1.159, 2.353], [1.96, 3.008, 5.895], [3.724, 6.744, 6.338], [2.335, 8.992, 6.714], [6.746, 2.913, 10.706], [9.313, 5.363, 8.207], [0.462, 0.452, 4.113], [1.639, 10.384, 0.474], [9.098, 4.331, 1.02], [4.867, 4.7, 7.41], [9.141, 1.17, 0.321], [0.54, 5.459, 6.112], [3.994, 8.74, 4.649], [6.133, 7.108, 7.349], [5.308, 6.754, 3.107], [10.587, 0.613, 9.494], [6.084, 9.598, 8.279], [8.626, 8.956, 3.269], [0.448, 3.494, 10.694], [4.367, 3.044, 9.531], [9.15, 6.625, 2.18], [4.448, 1.678, 0.487], [5.148, 1.624, 2.981], [2.69, 4.857, 11.0], [0.467, 5.672, 0.862], [5.003, 5.584, 9.688], [7.102, 4.818, 3.005], [9.605, 6.848, 10.718], [7.653, 6.881, 4.396], [3.371, 3.494, 2.113], [8.052, 8.741, 6.602], [1.694, 7.452, 4.8], [5.883, 9.154, 2.24], [5.007, 5.103, 1.021]], "Si": [[8.751, 2.479, 5.332], [6.421, 5.917, 3.892], [0.465, 6.43, 4.866], [7.068, 8.351, 7.819], [11.01, 0.299, 5.618], [5.173, 6.056, 6.586], [9.423, 3.774, 8.077], [1.174, 6.44, 2.062], [3.452, 4.854, 1.303], [6.285, 10.632, 9.496], [2.016, 0.316, 3.611], [8.838, 5.913, 0.714], [4.153, 4.529, 8.816], [3.94, 1.972, 2.03], [2.975, 8.023, 5.658], [5.724, 6.012, 11.076], [7.57, 9.607, 2.205], [5.169, 8.966, 0.721], [1.059, 4.945, 10.687], [2.409, 1.485, 6.186], [2.015, 9.364, 1.605], [5.429, 2.112, 10.436], [8.911, 7.404, 3.586], [9.322, 0.044, 10.388]]}}, "structure_relaxed_by_dft": {"cubic_cell_side_angstrom": 11.142, "positions_angstrom": {"Al": [[1.264, 4.133, 7.013], [8.449, 3.816, 2.77], [9.688, 8.456, 6.347], [10.384, 6.555, 8.941], [2.933, 2.246, 8.812], [4.615, 8.275, 3.099], [8.363, 2.701, 0.23], [8.691, 8.433, 10.566], [6.916, 1.437, 3.11], [11.064, 2.343, 9.521], [0.851, 9.241, 7.505], [1.072, 10.957, 10.064]], "O": [[2.962, 0.711, 4.873], [9.88, 9.685, 10.611], [0.367, 5.829, 3.393], [7.86, 10.876, 9.565], [11.077, 3.314, 7.924], [0.749, 5.849, 9.434], [10.694, 7.877, 7.709], [7.814, 2.432, 1.971], [5.472, 5.528, 5.115], [7.777, 8.863, 0.831], [7.843, 8.006, 9.12], [9.232, 2.971, 9.5], [7.382, 1.948, 4.714], [10.118, 7.371, 4.848], [5.331, 7.609, 11.138], [1.033, 0.709, 6.651], [9.702, 1.208, 5.678], [7.298, 5.964, 0.122], [10.732, 9.894, 6.178], [2.594, 4.084, 8.358], [8.619, 3.258, 6.785], [3.435, 1.432, 7.412], [9.392, 3.532, 4.212], [5.498, 10.153, 10.782], [7.601, 11.068, 2.615], [2.76, 6.024, 2.22], [3.65, 8.82, 1.459], [1.669, 1.485, 9.67], [1.112, 8.009, 1.81], [1.315, 9.668, 9.039], [2.152, 9.922, 3.12], [5.577, 0.96, 9.284], [2.581, 1.16, 2.337], [1.962, 3.02, 5.896], [3.588, 6.768, 6.518], [2.293, 9.101, 6.603], [6.753, 2.923, 10.695], [9.339, 5.375, 8.23], [0.483, 0.428, 4.096], [1.577, 10.363, 0.502], [9.065, 4.312, 1.012], [4.91, 4.697, 7.373], [9.126, 1.126, 0.269], [0.521, 5.457, 6.154], [4.049, 8.563, 4.648], [6.093, 7.115, 7.255], [5.604, 6.905, 2.934], [10.602, 0.598, 9.455], [6.03, 9.62, 8.186], [8.412, 8.792, 3.388], [0.399, 3.486, 10.713], [4.385, 3.078, 9.509], [9.107, 6.574, 2.198], [4.437, 1.692, 0.454], [5.19, 1.499, 2.931], [2.67, 4.787, 11.052], [0.462, 5.675, 0.897], [4.96, 5.631, 9.664], [6.972, 4.661, 3.014], [9.586, 6.834, 10.696], [7.745, 6.552, 4.519], [3.474, 3.483, 2.181], [8.044, 8.722, 6.6], [1.682, 7.418, 4.804], [5.816, 9.315, 2.196], [4.995, 5.146, 1.012]], "Si": [[8.752, 2.509, 5.32], [6.4, 5.861, 3.856], [0.448, 6.41, 4.891], [7.008, 8.348, 7.78], [11.004, 0.308, 5.602], [5.067, 6.088, 6.553], [9.428, 3.785, 8.078], [1.177, 6.42, 2.11], [3.464, 4.835, 1.345], [6.263, 10.654, 9.399], [2.043, 0.319, 3.604], [8.819, 5.897, 0.708], [4.174, 4.547, 8.774], [3.978, 1.944, 2.022], [2.943, 8.014, 5.67], [5.708, 6.051, 11.05], [7.534, 9.565, 2.25], [5.147, 9.017, 0.674], [1.052, 4.921, 10.723], [2.421, 1.498, 6.183], [2.012, 9.343, 1.618], [5.437, 2.129, 10.403], [8.861, 7.275, 3.65], [9.302, 0.016, 10.301]]}}, "run_times": ["melt and quench on the learned potential PET-MAD-S 1.6 (with VASP's single points, to correct its pressure), 5 runs (102 atoms): 2,657 to 6,260 s each on 4 vCPUs (AMD EPYC, Intel Xeon).", "r²SCAN+rVV10 relaxation in VASP, 6 runs (102 atoms): 228 to 1,161 s each on 16 vCPUs (AMD EPYC, Intel Xeon).", "r²SCAN response to a field in VASP, 4 runs (102 atoms): 692 to 1,538 s each on 16 vCPUs (AMD EPYC, Intel Xeon).", "r²SCAN+rVV10 force constants in VASP, 4 runs (102 atoms): 444 to 593 s each on 16 vCPUs (AMD EPYC, Intel Xeon).", "r²SCAN+rVV10 elastic constants in VASP, 6 runs (102 atoms): 639 to 1,081 s each on 16 vCPUs (AMD EPYC, Intel Xeon).", "HSE06 levels in VASP, 4 runs (102 atoms): 137 to 164 s each on 16 vCPUs (AMD EPYC).", "r²SCAN optical spectrum in VASP, 4 runs (102 atoms): 389 to 730 s each on 16 vCPUs (AMD EPYC).", "r²SCAN response to a field in VASP (again, by damped steps, as the Born charges had missed their sum rule), 2 runs (102 atoms): 1,189 to 1,974 s each on 16 vCPUs (AMD EPYC, Intel Xeon).", "melt and quench on the learned potential PET-MAD-S 1.6 (102 atoms): 4,333 s on 4 vCPUs (AMD EPYC)."]}